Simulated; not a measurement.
{"formula": "Cu2TiSe3", "space_group": "C2/m", "property": "point defect", "of": {"defect": "Mg on Cu's site", "site": ["Cu", "4i", 0.0418, 0, 0.1635]}, "method": {"name": "HSE06 supercell at one k-point, with the atoms held where r²SCAN left them after a search in PBEsol, and corrected for its size", "program": "VASP 6.6.1, with our DFT code for the band gap and the permittivities, our DFT code for the step to the valence-band top, and pydefect 0.10.1 for the correction", "known_error": "Twenty donors' levels were 0.13 eV from measured ones on average, but the eight deeper than 0.1 eV were 0.3 off and the worst 1.2. Any check of this hybrid's levels against measurement, here or in the notes, used r²SCAN's step from the supercell's highest filled level to the valence-band top. None was repeated with the hybrid's own step, which is used here. That step is calculated in our DFT code, and is taken to be the same in VASP."}, "notes": ["Only the nearest neighbours are listed, so longer bonds may be left out.", "The remaining notes are on the crystal's structure and ground state.", "r²SCAN puts Cu's and Ag's filled d levels too high, so such a compound's gap is typically 0.6 to 1.1 eV too narrow, and can close."], "caution": "Some of these results are doubtful; see the notes after them.", "structure": {"cell": {"a": 18.724, "b": 3.758, "c": 6.691, "beta": 95.09}, "sites": [["Cu", "4i", 0.0418, 0, 0.1635], ["Cu", "4i", 0.2898, 0, 0.5626], ["Ti", "4i", 0.3532, 0, 0.9427], ["Se", "4i", 0.0901, 0, 0.8431], ["Se", "4i", 0.2448, 0, 0.2107], ["Se", "4i", 0.4172, 0, 0.6409]], "relaxed_in": "r²SCAN", "starting_structure": "a calculated one, made by putting other elements into a structure from the Materials Project or the Crystallography Open Database and relaxing it with the learned potential PET-OMat"}, "values": {"host_band_gap_eV": 0.84, "stable_charges": [1, 0], "further_charges_may_be_stable": true, "transition_levels": [{"charges": "+1/0", "above_valence_band_eV": 0.51, "below_conduction_band_eV": 0.33}]}, "ground_state": {"method": "r²SCAN", "program": "our DFT code", "energy_above_hull_meV_per_atom": 0, "magnetic_order": "none"}, "notes_on_the_results": {"notes": ["Charges from +1 to −1 were calculated, in a supercell of 48 atoms whose images lie 10.1 Å apart. There, at one mean-value k-point, away from Γ, VASP relaxed eleven defect structures with PBEsol, and then, with r²SCAN, the best at each charge that the defect held. A relaxation stops, often at its first step in the second functional, once it is predicted to gain under 4 meV more in the first or 8 meV in the second, and that gain is counted. One that runs out of steps may have up to 50 meV left. The size correction (after Kumagai and Oba) uses a static permittivity of 12 to 31 by axis, from our DFT code's perturbation theory with r²SCAN. That functional gives this crystal a direct gap of only 0.47 eV, so the permittivity is a rough one, from a coarse k-mesh that avoids the points of high symmetry. Of two sites it is on the one that is lowest at a charge of +1, by 0.10 eV in PBEsol. Its other charges were started only there, and on another site its levels may differ.", "VASP then ran HSE06 on two of the defect's structures and on the perfect cell, with the atoms held. Those are the states that were stable in r²SCAN or might become so, and the hybrid hasn't tested any other charge. The valence-band top is the perfect cell's highest level, moved by HSE06's own step from its k-point to the true top, and the gap of 0.8 eV is HSE06's by our DFT code. The step from the perfect cell's highest filled level to the valence-band top is 0.24 eV, by two HSE06 runs in our DFT code on r²SCAN's structures: the perfect supercell at its one k-point, and the crystal's own cell on a k-mesh. Having only one k-point shifts that level, usually downwards through the exact exchange, and counting the step from it cancels that error.", "As the Fermi level rises through the gap, the defect's charge goes from +1 to 0. (+1/0) lies 0.51 eV above the valence-band top and 0.33 eV below the conduction-band bottom. No negative state was found to be stable in the gap.", "Counting from the valence-band top, the study from r²SCAN's energies, in the same gap, has (+1/0) shallow, about 0.099 eV from the conduction-band bottom by a hydrogen-like model.", "At a charge of +1, it has 4 Se at 2.46 to 2.65 Å and 1 Cu at 2.82 Å, where Cu had 4 Se at 2.38 to 2.47 Å, 1 Cu at 2.58 Å and 2 Ti at 2.85 Å (of which 2 Ti are now 3.25 to 3.27 Å away), and lies 0.5 Å off the site. At a charge of 0, with one unpaired electron and 82% of the atoms' spin on one Ti, it has 4 Se at 2.50 to 2.65 Å and 1 Cu at 2.82 Å, where Cu had 4 Se at 2.38 to 2.47 Å, 1 Cu at 2.58 Å and 2 Ti at 2.85 Å (of which 2 Ti are now 3.26 to 3.30 Å away), and lies 0.5 Å off the site.", "At a charge of 0, HSE06 leaves a force of 0.7 eV/Å, net of any in the perfect cell, on an atom, so that state might gain up to some tenths of an eV by relaxing.", "At a charge of −1 the extra electrons spread widely from each of the search's usual starting structures that settled in PBEsol, whose conduction band lies too low. So four distorted starting structures were relaxed again at a k-point where that band lies 0.19 eV higher. None gave a settled structure with those electrons localised in the gap. A DX centre isn't ruled out."]}, "run_times": {"this_property": ["Our DFT code, r²SCAN single point (12 atoms, 36 k-points): 9 s on 4 vCPUs (Intel Xeon).", "Our DFT code, HSE06 single point with band energies (12 atoms, 80 k-points, bands at 4 k-points): 4.3 min on 16 vCPUs (AMD EPYC).", "Our DFT code, HSE06 single point (12 atoms, 80 k-points): 3.1 min on 16 vCPUs (AMD EPYC).", "Our DFT code, r²SCAN single point with band energies (12 atoms, 135 k-points, bands at 4 k-points): 23 s on 4 vCPUs (Intel Xeon).", "Our DFT code, r²SCAN DFPT permittivity and Born charges with their ground state (12 atoms, 36 k-points): 3.6 min on 16 vCPUs (AMD EPYC).", "Our DFT code, r²SCAN DFPT Γ-point phonons with their ground state (12 atoms, 36 k-points): 16 min on 16 vCPUs (AMD EPYC).", "pydefect, finite-size charge corrections, 11 runs: 2 to 3 s each on 4 vCPUs (AMD EPYC), summing to 26 s.", "Our DFT code, HSE06 single point of the perfect supercell for the step to the valence-band top (48 atoms, 1 k-point): 53 s on 16 vCPUs (Intel Xeon).", "Our DFT code, HSE06 single point with band edges for the step to the valence-band top (12 atoms, 84 k-points): 46 s on 16 vCPUs (Intel Xeon).", "Its runs, timed or not, include those on the perfect crystal, and the semilocal search for the defect's structures."]}}